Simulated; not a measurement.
{"film": "amorphous InGaZnO₄ (cooled at 3 K/ps)", "defect": "one added H", "method": "Plane-wave PAW DFT in VASP 6.6.1, with the potentials In_d, Ga_d_GW, Zn, O and H, at 450 eV, in a periodic amorphous cell of about 72 metal atoms, made self-consistent at the one k-point (¼, ¼, ¼). Each run begins with a rough one in PBEsol, which in a charged cell gives a BRMIX warning, as it starts from neutral atoms. Every run is a single point at a structure that r²SCAN relaxed in our DFT code, in a cell that a learned potential had quenched. A defect's structure is a minimum from a search about one site. It needn't be the lowest there, nor its charge the stable one. The cell has one defect for about 100 O, and a uniform background cancels any charge. Its O are matched to the perfect film's by the least movement, which also names any vacant site, and a distance from the defect is from the nearest of that site and its H. r²SCAN and LAK are meta-GGAs, and HSE06 is a screened hybrid. A quadrupole coupling, as NMR sees it, is C_Q = eQV_zz/h, where V_zz is the largest principal value in size of the electric field gradient at the nucleus, with the atoms at rest and no spin. η is that tensor's asymmetry, from 0 to 1, and near 1 the sign of C_Q means little. Q is 2.85783 for ²H, −25.58 for ¹⁷O, 772 for ¹¹⁵In, 107 for ⁷¹Ga and 122 for ⁶⁷Zn, in mb (Pyykkö, Mol. Phys. 116, 1328, 2018), the last good to 8%. The cores are frozen, so their polarisation is left out. The atoms described are any H, any hydroxyl's O, the nearest metal to any H on metal and, where electrons are trapped, the nearby metal or pair of metals whose spheres gain most s electrons in r²SCAN. Beside an H, those must also match the metals that hold the electrons in our DFT code. If that leaves no O or no metal, the most changed one is added, which is that within 4 Å whose 1s level the defect moves most, up or down. In, Ga and Zn count as bonded to O within 2.65, 2.35 and 2.5 Å, and to H within 2.45, 2.2 and 2.25, and H to O within 1.3.", "film's_making": "The film is modelled by 8 cubic, periodic and stoichiometric cells of 168 atoms, with no surface and no hydrogen of their own. A learned potential cooled each from a melt, at 3 K/ps from 1,900 to 700 K, at no pressure. r²SCAN relaxed the cells to zero pressure, though a cube keeps a shear stress of about 1 GPa, and aged them: it put a vacancy (neutral, and +2) or a proton at each O, or a hydride beside each metal atom, relaxed, undid that and relaxed again, and kept any form that was over 0.04 eV lower with no O–O or metal–metal bond. A wider search can still find lower ones. A sputtered or ALD film isn't made so, and its structure may differ.", "known_errors": "Against PySCF's r²SCAN with all electrons in 11 small molecules, the gradients at In, Ga and Zn were on average 10 to 12% too small with the usual potentials, and 2 to 4% with semicore ones, which free the next s and p shells. With either they were about 4% too small at O, and 3% too large at H. In four cells of amorphous InGaZnO₄, semicore potentials raised In's by 10%, Ga's by 9% and Zn's by 4%. No value here is corrected for that. In five defects' cells with the usual potentials, a cutoff of 600 eV or four k-points moved an element's in r²SCAN by under 1% on average. No larger cell was tried, and no second code has repeated a film.", "lab_check": "Against seven measured couplings of Zn, Ga and O in crystalline oxides and hydroxides, r²SCAN's median miss was 20%, which misses our bar of 15%, LAK's 20% and HSE06's 18%. r²SCAN's were 20 to 26% too small at three Ga, 43% at the one Zn, and up to 17% too large at three O. With semicore potentials, which we tried afterwards, its median miss was 18%. We found none at In or H, or in a film.", "series": "Quadrupole couplings: added H atoms in amorphous InGaZnO₄ (cooled at 3 K/ps)", "cell": {"name": "cell 2, site 106", "atoms_with_no_defect": "In24 Ga24 Zn24 O96", "side_Å": 12.95, "film's_density_g/cm³": 5.88}, "charge": "+1", "hydrogen_is": "a hydroxyl", "atoms_within_4_Å_of_the_defect_or_described_below,_by_their_numbers_in_this_cell,_xyz_in_Å": "H 168: 0.00 0.00 0.00; O 139: -0.16 -0.37 -0.90; O 100: 0.71 0.34 1.59; Zn 55: -2.11 -0.49 -0.84; Ga 39: 2.31 -0.03 0.65; In 1: 0.57 1.36 -1.97; O 129: -0.52 2.51 -0.38; O 81: 2.28 1.22 -0.66; In 22: -0.71 -1.06 2.48; O 166: -2.46 -0.71 1.21; Zn 68: 0.79 -2.88 -0.03; O 144: 2.31 -1.85 0.56; O 155: -0.72 -2.90 1.26; Ga 24: 0.26 1.75 2.76; O 163: -2.95 1.08 -1.36; Ga 26: -2.40 2.50 -0.35; O 130: 1.58 -0.01 -3.32; O 96: -1.35 0.98 3.30; O 164: -2.63 -2.26 -1.37; Zn 60: -2.59 -2.66 0.60; O 106: 0.76 -3.10 -2.02; Ga 29: 1.02 -1.77 -3.30; Ga 27: 0.37 3.95 0.37", "about_this_form": ["The film doesn't go back once this defect is undone, so its changes include a lasting rearrangement."], "nuclei": [{"nucleus": "²H of atom 168", "is": "a hydroxyl's H", "neighbours_(and_how_many_O_each_metal_has)": "nearest O at 0.983 and 1.77 Å; its O has Zn at 1.96 Å (4 O), In at 2.17 Å (6 O)", "C_Q_MHz": {"r²SCAN": 0.233, "LAK": 0.232, "HSE06": 0.235}, "η": {"r²SCAN": 0.06, "LAK": 0.07, "HSE06": 0.06}}, {"nucleus": "¹⁷O of atom 139", "is": "a hydroxyl's O", "neighbours_(and_how_many_O_each_metal_has)": "Zn at 1.96 Å (4 O), In at 2.17 Å (6 O); H at 0.983 Å", "from_the_defect_Å": 0.98, "in_the_perfect_film": "Zn at 1.91 Å (4 O), Ga at 1.92 Å (5 O), In at 2.13 Å (6 O)", "moved_from_there_Å": 0.58, "in_the_perfect_film_in_r²SCAN": {"C_Q_MHz": -2.91, "η": 0.92}, "C_Q_MHz": {"r²SCAN": -5.01, "LAK": -5.38, "HSE06": -5.03}, "η": {"r²SCAN": 0.51, "LAK": 0.42, "HSE06": 0.54}}, {"nucleus": "¹¹⁵In of atom 1", "is": "the most changed metal within 4 Å", "neighbours": "O at 2.13, 2.16, 2.16, 2.17, 2.25 and 2.27 Å; nearest metal Zn at 3.00 Å", "from_the_defect_Å": 2.47, "in_the_perfect_film": "O at 2.13, 2.18, 2.18, 2.19, 2.20 and 2.22 Å; nearest metal Zn at 2.99 Å", "moved_from_there_Å": 0.19, "in_the_perfect_film_in_r²SCAN": {"C_Q_MHz": -120, "η": 0.44}, "C_Q_MHz": {"r²SCAN": -139, "LAK": -138, "HSE06": -147}, "η": {"r²SCAN": 0.52, "LAK": 0.52, "HSE06": 0.51}}], "other_atoms_within_4_Å": {"columns": "the atom (and its neighbours), its distance from the defect in Å, C_Q in MHz in the perfect film in r²SCAN, the same here in r²SCAN, LAK and HSE06, and η here in r²SCAN", "rows": ["O 100 (InGa2) 1.77 5.60 4.82 4.55 5.01 0.37", "Zn 55 (4 O) 2.32 21.4 24.0 24.1 24.4 0.91", "Ga 39 (4 O) 2.40 -26.6 -20.7 -20.7 -21.6 0.51", "O 129 (InGa2) 2.59 5.78 5.78 5.45 5.97 0.50", "O 81 (InGaZn) 2.67 3.19 3.82 -3.53 4.02 0.99", "In 22 (6 O) 2.78 197 164 162 173 0.35", "O 166 (In2Zn2) 2.83 -2.91 -2.57 -2.35 2.80 0.99", "Zn 68 (4 O) 2.99 18.5 21.5 21.9 22.0 0.07", "O 144 (GaZn2) 3.01 4.76 4.89 4.46 5.11 0.13", "O 155 (In2Zn2) 3.24 -2.24 -2.11 -2.04 -2.14 0.95", "Ga 24 (4 O) 3.28 -13.3 -14.0 -13.9 -14.6 0.86", "O 163 (GaZn2) 3.42 3.52 3.35 3.10 3.49 0.41", "Ga 26 (4 O) 3.48 9.0 7.0 6.9 7.1 0.30", "O 130 (In2Ga, was In2GaZn) 3.67 2.38 5.22 4.77 5.53 0.19", "O 96 (In3Ga) 3.69 -2.65 -2.78 -2.56 -2.90 0.92", "O 164 (InZn3) 3.72 -2.71 -2.84 -2.62 -3.07 0.82", "Zn 60 (4 O) 3.76 -19.5 -21.0 -21.1 -22.1 0.56", "O 106 (InGaZn2) 3.78 1.65 -2.56 -2.35 -2.69 0.37", "Ga 29 (4 O, was 5 O) 3.88 29.3 20.6 20.5 21.4 0.84", "Ga 27 (4 O) 3.99 22.9 24.1 24.0 24.8 0.16"]}, "run_times": ["r²SCAN ground state, with core levels and field gradients, in VASP, 2 runs (168 to 169 atoms): 680 to 777 s each on 16 vCPUs (AMD EPYC, Intel Xeon).", "LAK ground state, with core levels and field gradients, in VASP (169 atoms): 792 s on 16 vCPUs (AMD EPYC).", "HSE06 ground state, with core levels and field gradients, in VASP (169 atoms): 2,574 s on 16 vCPUs (Intel Xeon)."]}